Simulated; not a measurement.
{"formula": "Li8ZrO6", "space_group": "R-3", "property": "Bader charges", "method": {"name": "r²SCAN, with Bader's analysis of the density", "program": "our DFT code", "known_error": "In our tests on over 100 crystals, our DFT code's and VASP's mean charges of an element differed by 0.01 e in the median, and by about 0.3 e at most, in perchlorates, where our DFT code's match a calculation with all the electrons."}, "notes": ["A Bader charge is not an oxidation state: in a salt it's usually smaller, and in an alloy it also counts how the atoms share the space.", "Our own script averages the atoms' charges, and gives any maximum of the density on a bond between two like atoms of a non-metal or metalloid to those atoms.", "The remaining notes are on the crystal's structure and ground state.", "The gap in r²SCAN is typically 20 to 30% too narrow, by our tests."], "values": {"mean_charges_e": {"Li": 0.88, "Zr": 2.59, "O": -1.6}, "mean_basin_volumes_Å3": {"Li": 2.9, "Zr": 10.0, "O": 16.6}}, "structure": {"cell": {"a": 5.456, "c": 15.422}, "sites": [["Li", "6c", 0, 0, 0.3447], ["Li", "18f", 0.018, 0.3735, 0.8781], ["Zr", "3a", 0, 0, 0], ["O", "18f", 0.0109, 0.3174, 0.0817]], "relaxed_in": "r²SCAN", "starting_structure": "a calculated one from the Materials Project"}, "ground_state": {"method": "r²SCAN", "program": "our DFT code", "energy_above_hull_meV_per_atom": 0, "magnetic_order": "none"}, "run_times": {"this_property": ["Our DFT code, r²SCAN single point with Bader charges (15 atoms, 7×7×7 k-mesh): 16 s on 4 vCPUs (Intel Xeon)."]}}